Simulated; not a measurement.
{"formula": "SrHfO3", "space_group": "Pm-3m", "property": "lattice thermal conductivity", "of": {"temperature_K": 300}, "method": {"name": "harmonic phonons by finite displacements in r²SCAN", "program": "Our DFT code for the forces and phonopy 4.13 for the interpolation, with our own scripts for the force constants and sums", "known_error": "In our tests of r²SCAN, 11 of 136 crystals with a measured structure had an imaginary mode, and in 7 crystals whose lowest mode was at 20i to 73i cm⁻¹, VASP's lay within 9 cm⁻¹ of it."}, "notes": ["The values leave out spin–orbit coupling.", "The remaining notes are on the crystal's structure and ground state.", "The gap in r²SCAN is typically 20 to 30% too narrow, by our tests."], "caution": "Some of these results are doubtful; see the notes after them.", "values": {"conductivity_W_per_m_K": null}, "structure": {"cell": {"a": 4.118}, "sites": [["Sr", "1a", 0, 0, 0], ["Hf", "1b", 0.5, 0.5, 0.5], ["O", "3c", 0, 0.5, 0.5]], "relaxed_in": "r²SCAN", "starting_structure": "a calculated one from the Materials Project"}, "ground_state": {"method": "r²SCAN", "program": "our DFT code", "energy_above_hull_meV_per_atom": 39, "magnetic_order": "none"}, "notes_on_the_results": {"notes": ["No conductivity was calculated, since the Boltzmann equation needs every phonon to be real.", "There are imaginary modes at 10 of the 14 wavevectors that were calculated. The lowest calculated mode is 170i cm⁻¹ at R. It has 100% of its kinetic energy on O. O moves furthest. So the crystal would distort at 0 K, unless zero-point motion prevents it. Heat can make such a structure stable, which harmonic phonons can't show.", "The remaining notes are on the crystal's structure and ground state.", "The crystal lies 39 meV per atom above another structure of this formula, one from the Materials Project in space group Pnma."]}, "run_times": {"this_property": ["Our DFT code, r²SCAN single point, 25 runs: from 5 s (5 atoms, 128 k-points) to 33 s (20 atoms, 32 k-points) on 4 vCPUs (AMD EPYC), summing to 8.0 min.", "Our DFT code, r²SCAN single point, 14 runs (40 atoms, 16 k-points): 15 to 20 s each on 16 vCPUs (AMD EPYC), summing to 4.1 min.", "Our DFT code, r²SCAN DFPT permittivity and Born charges with their ground state (5 atoms, 128 k-points, further k-points of its own for the field's response): 10 s on 4 vCPUs (AMD EPYC).", "phonopy, phonon spectrum and thermal properties from given force constants (5 atoms): 2 s on 4 vCPUs (AMD EPYC).", "phonopy, phonon density of states from given force constants (5 atoms): 7 s on 4 vCPUs (AMD EPYC).", "Together these used 98 vCPU-minutes."]}}